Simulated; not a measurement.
{"formula": "Ag2CdI4", "space_group": "I-42m", "property": "band gap", "method": {"name": "HSE06, without phonons or spin–orbit coupling, but for the values that name the coupling", "program": "dft", "known_error": "In our tests on 80 compounds of Cu or Ag, HSE06 missed the measured gap by 0.35 eV on average, and was usually too narrow."}, "notes": ["The change that spin–orbit coupling makes to the gap is from HSE06 made self-consistent with it."], "values": {"band_gap_eV": 2.82, "gap_type": "direct", "valence_top_at": "Γ", "conduction_bottom_at": "Γ", "least_direct_gap_eV": 2.82, "band_gap_with_spin_orbit_eV": 2.52, "least_direct_gap_with_spin_orbit_eV": 2.52}, "structure": {"cell": {"a": 6.386, "c": 12.574}, "sites": [["Ag", "4d", 0, 0.5, 0.25], ["Cd", "2a", 0, 0, 0], ["I", "8i", 0.2339, 0.2339, 0.384]], "relaxed_in": "r²SCAN+rVV10", "starting_structure": "a calculated one from the Materials Project"}, "ground_state": {"method": "r²SCAN+rVV10", "program": "dft", "energy_above_hull_meV_per_atom": 21, "band_gap_eV": 2.15, "band_gap_with_spin_orbit_eV": 1.91, "magnetic_order": "none"}, "run_times": {"this_property": ["HSE06 single point with band energies (7 atoms, 32 k-points, bands at 2 k-points): 21 s on 16 vCPUs (AMD EPYC).", "HSE06 single point (7 atoms, 16 k-points): 14 s on 16 vCPUs (AMD EPYC).", "HSE06+SOC single point (7 atoms, 16 k-points): 47 s on 16 vCPUs (AMD EPYC).", "Together these used 22 vCPU-minutes."]}}